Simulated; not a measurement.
{"formula": "LuMoO4", "space_group": "C2/c", "property": "electronic permittivity and Born charges", "method": {"name": "HSE06 perturbation theory, with the ions held, on the structure from r²SCAN+U (U = 2.7 eV on Mo), in its magnetic order and averaged over that order's domains", "program": "dft", "known_error": "In our tests of HSE06 on 15 magnetic insulators, beside four in which it gave no value or didn't finish, the electronic permittivity was typically 6% from the measured one, and no crystal's mean error was much over 10%, except in two compounds of Eu, whose values were 20 and 51% too high, but no tested crystal had a moment on a 4d or 5d metal."}, "notes": ["The indices and the reflectance, at normal incidence, hold well below the gap and above the vibrations, and the polarisability is by Clausius and Mossotti's relation. A single permittivity is a mean over directions, and the single index and the reflectance follow from the mean electronic permittivity. The principal indices are listed lowest first, and the birefringence is their spread.", "Tensors have x along a and y in the plane of a and b, and a Born tensor is that of the atom at its site's listed position, with a row for each direction of the field. An element's sites are numbered in the structure's order.", "The structure's stability wasn't tested in HSE06.", "The remaining notes are on the crystal's structure and ground state.", "The gap in r²SCAN+U may be too narrow, but a U on Mo or W can also open a gap in a crystal that is really a metal.", "r²SCAN+U can choose the wrong magnetic order, or give one to a crystal that really has none.", "A U can give moments to a compound with one d electron that really has none, as it does the metal SrVO₃, and VO₂, whose ions really pair."], "caution": "Some of these results are doubtful; see the notes after them.", "values": {"electronic_permittivity": 4.78, "refractive_index": 2.19, "principal_refractive_indices": [2.118, 2.149, 2.29], "birefringence": 0.172, "reflectance_below_the_gap": 0.139, "electronic_polarisability_Å3_per_formula_unit": 9.38, "electronic_permittivity_tensor": [[4.87, 0, -0.38], [0, 4.62, 0], [-0.38, 0, 4.86]], "born_charges_e": [{"site": "Lu", "mean": 4.28, "tensor": [[4.57, 0, -0.06], [0, 3.91, 0], [0.46, 0, 4.38]]}, {"site": "Mo", "mean": 5.58, "tensor": [[5.43, 0, -0.82], [0, 5.55, 0], [-1.18, 0, 5.75]]}, {"site": "O1", "mean": -2.43, "tensor": [[-3.23, 1.06, 0.42], [1.16, -2.55, -0.59], [0.38, -0.46, -1.52]]}, {"site": "O2", "mean": -2.5, "tensor": [[-1.77, 0.29, 0.02], [0.17, -2.18, -0.73], [-0.02, -0.69, -3.55]]}]}, "structure": {"cell": {"a": 6.891, "b": 10.844, "c": 5.028, "beta": 131.41}, "sites": [["Lu", "4e", 0, 0.1317, 0.25], ["Mo", "4e", 0, 0.6018, 0.25], ["O", "8f", 0.1509, 0.2923, 0.6429], ["O", "8f", 0.2458, 0.4664, 0.2128]], "relaxed_in": "r²SCAN+U (U = 2.7 eV on Mo)", "starting_structure": "a calculated one from the Alexandria database"}, "ground_state": {"method": "r²SCAN+U", "program": "dft", "energy_above_hull_meV_per_atom": 0, "magnetic_order": "antiferromagnetic"}, "notes_on_the_results": {"notes": ["Where the gap without exact exchange is narrow or closed, as it is here, HSE06's electronic permittivity can be far off.", "The remaining notes are on the crystal's structure and ground state.", "A U works against bonds between atoms of Mo or W, and favours moments in their place: in our tests with r²SCAN, it removed the pairs of MoO₂'s measured structure, and took the real La₂Mo₂O₇ from 9 to 67 meV per atom above the hull. Here such atoms have moments and lie near enough to bond, so those moments, the structure and any gap may be false, and the crystal may seem more stable than it is."]}, "run_times": {"this_property": ["HSE06 single point (24 atoms, 32 k-points, spin-polarised): 11 min on 16 vCPUs (Intel Xeon).", "HSE06 DFPT permittivity and Born charges with their ground state (24 atoms, 32 k-points, spin-polarised): 1.8 h on 16 vCPUs (Intel Xeon).", "Together these used 32 vCPU-hours."]}}